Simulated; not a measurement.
{"formula": "C4H5ON2I", "space_group": "P-1", "property": "refractive index and optical absorption", "method": {"name": "r²SCAN+rVV10 by independent particles, moved to HSE06's gap, without excitons, local fields, phonons or spin–orbit coupling", "program": "dft", "known_error": "In our tests on three crystals of molecules or rare-gas atoms the refractive index was 6 to 9% too high, partly because their relaxed cells are denser than the measured ones."}, "notes": ["Local fields, which are strong in a molecule or a molecular ion, would lower the index most along its bonds, and can halve the birefringence, though they hardly changed a carbonate's. If p, d or f levels of I form a band edge, spin–orbit coupling mixes them, which can brighten a weak or forbidden transition, though not one that parity forbids, and can shrink the spread between polarisations.", "The onsets rest on HSE06's gap, which is too narrow in such crystals, and leave out excitons, which lower a real edge and so take back much of that error, or reverse it. In our two tests, that gap lay 0.3 and 0.4 eV above the measured edge of absorption.", "Coordinates of k are in the reciprocal axes of the conventional cell.", "The remaining notes are on the crystal's structure and ground state.", "In a crystal of molecules, the gap in r²SCAN+rVV10 was typically 35 to 45% narrower than by G₀W₀ in our tests."], "structure": {"cell": {"a": 6.316, "b": 7.301, "c": 7.379, "alpha": 96.99, "beta": 98.24, "gamma": 113.7}, "sites": [["C", "2i", 0.0457, 0.1007, 0.2597], ["C", "2i", 0.1229, 0.0949, 0.78], ["C", "2i", 0.2517, 0.0942, 0.3602], ["C", "2i", 0.374, 0.1892, 0.8758], ["H", "2i", 0.3935, 0.1503, 1.0137], ["H", "2i", 0.4019, 0.7766, 0.5079], ["H", "2i", 0.4476, 0.3544, 0.8909], ["H", "2i", 0.4781, 0.1347, 0.7964], ["H", "2i", 0.5029, 0.3806, 0.3823], ["O", "2i", 0.0305, 0.2152, 0.7112], ["N", "2i", 0.2106, 0.9048, 0.3764], ["N", "2i", 0.461, 0.2554, 0.4398], ["I", "2i", 0.0069, 0.3573, 0.2084]], "relaxed_in": "r²SCAN+rVV10", "starting_structure": "a measured one from the Crystallography Open Database"}, "values": {"refractive_index_at_long_wavelengths": 1.78, "electronic_permittivity": 3.17, "refractive_index_at_589_nm": 1.82, "refractive_index_at_589_nm_by_polarisation": {"at 24° from c": 1.59, "at 33° from a": 1.86, "at 13° from b": 1.97}, "birefringence_at_long_wavelengths": 0.345, "birefringence_at_589_nm": 0.377, "abbe_number": 31, "onset_of_direct_absorption_at_1_per_μm_eV": 4.86, "onset_above_band_gap_eV": 0.28, "onset_of_direct_absorption_at_10_per_μm_eV": 5.1, "direct_absorption_at_589_nm_per_μm": 0, "efficiency_of_an_ideal_solar_cell_0.5_μm_thick_by_direct_absorption_percent": 0.0}, "ground_state": {"method": "r²SCAN+rVV10", "program": "dft", "energy_above_hull_meV_per_atom": 380, "magnetic_order": "none"}, "notes_on_the_results": {"notes": ["Every transition is moved up by 0.93 eV, which makes the least direct gap 4.80 eV, as in HSE06. The band gap in HSE06 is 4.58 eV, and without phonons nothing is absorbed between the two.", "The transition across r²SCAN+rVV10's least direct gap, at a point near k = (−0.03, 0.36, 0.09), is weak: its Kane energy 2|p|²/m is 0.05 eV, as a mean over polarisations. The first transition at that point whose mean Kane energy is 1 eV or more lies 2.20 eV higher.", "Some polarisation reaches 1 per μm at 4.82 eV, and at 5.00 eV all of them do, a spread of 0.18 eV.", "Up to 12 eV, the mean ε₂, smoothed, has peaks of 3.1 at 5.6 eV, 4.1 at 7.5 eV, 3.5 at 9.0 eV and 3.2 at 9.8 eV.", "The remaining notes are on the crystal's structure and ground state.", "Its volume ends 6% smaller than in the measured structure from which it began. The calculation leaves out thermal and zero-point expansion."]}, "run_times": {"this_property": ["HSE06 single point with band energies (26 atoms, 18 k-points, bands at 3 k-points): 38 s on 16 vCPUs (AMD EPYC).", "r²SCAN+rVV10 single point with independent-particle optics, 2 runs (26 atoms, 60 k-points): 15 s (1 k-point for the optics, 42 empty bands) and 84 s (70 empty bands) on 16 vCPUs.", "Together these used 37 vCPU-minutes."]}}